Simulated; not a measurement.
{"formula": "NiTiO3", "space_group": "R-3", "property": "lattice thermal conductivity", "of": {"temperature_K": 300}, "method": {"name": "the phonons' Boltzmann equation with three-phonon, four-phonon and isotope scattering but none by spins, and wave-like tunnelling between branches, on forces from r²SCAN+U", "program": "The DFT code, phono3py 4.13 and FourPhonon 1.3, with our own scripts for the force constants", "known_error": "In our test of r²SCAN near 300 K on 44 crystals that are bonded in three dimensions, it lay typically 13% above single crystals' measured values and 50% above polycrystals', and one in ten was off by a factor of 2. None of those was a metal or a magnet, or held hydrogen."}, "notes": ["The crystal is taken as perfectly ordered, and any mixing of its elements on one kind of site, as in a solid solution, would usually lower the conductivity, and greatly if their masses differ widely.", "The conductivity is a mean over directions, for the perfect lattice as it is at 0 K, whether or not that survives to this temperature.", "The force constants were fitted to the forces in 70 randomly displaced supercells, with Born charges found by perturbation theory with PBEsol+U, on the crystal as relaxed in that.", "The forces are those of its antiferromagnetic order at 0 K. Heat that the spins carry is left out, and so is their scattering of phonons. In our test at 300 K, MnF₂, MnO and MnTe, and NiO and Fe₂O₃ with a U, came out at 0.7 to 1.4 times their measured conductivities, but Cr₂O₃ at 3.4 times.", "The strongest bonds set the cubic forces' share, which says little of a loosely held atom.", "The carriers' medians are weighted by the heat that each mode carries, and that of the free path needn't be the product of the other two. These medians follow whichever modes still carry the heat, so more scattering can raise them.", "Branches are counted from the lowest at each wavevector.", "The phonons' mesh has 1,089 wavevectors, and a listed mode's share of the heat is that of all its equivalent wavevectors together. The modes nearest Γ also stand for the longer waves that the mesh misses, so their shares, and those of the lowest frequencies, depend on the mesh.", "Tunnelling between branches is in the conductivity, and is left out of the shares of the heat and of the medians. Tunnelling isn't calculated again for any figure in grains, with one isotope or without four-phonon scattering.", "The grains' walls are taken to scatter every phonon.", "The heat capacity and the diffusivity too are the vibrations' alone.", "Wavevectors q are in the reciprocal axes of the conventional cell.", "The remaining notes are on the crystal's structure and ground state.", "In our tests on oxides of divalent Mn or Ni, the gap in r²SCAN with a U was mostly too narrow, by up to 1.8 eV.", "r²SCAN+U can choose the wrong magnetic order, or give one to a crystal that really has none."], "values": {"conductivity_W_per_m_K": 12, "conductivity_by_axis_W_per_m_K": {"a": 12, "b": 12, "c": 13}, "isotopically_pure_conductivity_W_per_m_K": 12, "conductivity_in_100_nm_grains_W_per_m_K": 7.0, "lattice_thermal_diffusivity_mm2_per_s": 4.0, "isochoric_heat_capacity_MJ_per_m3_K": 3.08, "heat_carriers": {"median_free_path_nm": 66, "median_speed_km_per_s": 4.1, "median_lifetime_ps": 12, "percent_of_heat_capacity_that_carries_half_the_heat": 0.51}, "frequency_below_which_heat_is_carried_cm-1": {"50%": 80, "90%": 219}, "percent_of_heat_by_frequency_cm-1": {"0 to 50": 22, "50 to 100": 40, "100 to 150": 20, "150 to 200": 6, "200 to 250": 6, "250 to 300": 2, "over 300": 4}, "percent_of_heat_by_branch": {"1": 24, "2": 32, "3": 29, "4": 2, "5": 1, "6": 2, "7 to 30": 11}, "modes_that_carry_the_most_heat": [{"branch": 3, "at": "q = (1/11, 0, 0)", "equivalent_wavevectors": 6, "frequency_cm-1": 58, "speed_km_per_s": 8.2, "lifetime_ps": 45, "percent_of_heat": 9.3}, {"branch": 2, "at": "q = (1/11, 0, 1/3)", "equivalent_wavevectors": 6, "frequency_cm-1": 47, "speed_km_per_s": 4.3, "lifetime_ps": 85, "percent_of_heat": 5.0}, {"branch": 1, "at": "q = (0, 1/11, 1/3)", "equivalent_wavevectors": 6, "frequency_cm-1": 46, "speed_km_per_s": 4.3, "lifetime_ps": 80, "percent_of_heat": 4.7}, {"branch": 1, "at": "q = (1/11, 0, 0)", "equivalent_wavevectors": 6, "frequency_cm-1": 28, "speed_km_per_s": 4.1, "lifetime_ps": 89, "percent_of_heat": 4.6}, {"branch": 3, "at": "q = (0, 0, 1/3)", "equivalent_wavevectors": 2, "frequency_cm-1": 60, "speed_km_per_s": 7.3, "lifetime_ps": 57, "percent_of_heat": 4.3}, {"branch": 2, "at": "q = (1/11, 0, 0)", "equivalent_wavevectors": 6, "frequency_cm-1": 31, "speed_km_per_s": 4.4, "lifetime_ps": 43, "percent_of_heat": 2.6}, {"branch": 3, "at": "q = (1/11, 0, 1/3)", "equivalent_wavevectors": 6, "frequency_cm-1": 82, "speed_km_per_s": 7.5, "lifetime_ps": 13, "percent_of_heat": 2.3}, {"branch": 2, "at": "q = (0, 1/11, 1/3)", "equivalent_wavevectors": 6, "frequency_cm-1": 47, "speed_km_per_s": 4.4, "lifetime_ps": 32, "percent_of_heat": 1.9}], "heat_capacity_weighted_anharmonic_linewidth_percent_of_frequency": 2.0, "cubic_forces_at_classical_thermal_displacements_percent_of_harmonic": 14, "four_phonon_percent_of_heat_carrying_phonons_scattering": 4, "tunnelling_percent_of_conductivity": 4}, "structure": {"cell": {"a": 5.042, "c": 13.797}, "sites": [["Ni", "6c", 0, 0, 0.1496], ["Ti", "6c", 0, 0, 0.356], ["O", "18f", 0.0157, 0.7015, 0.2533]], "relaxed_in": "r²SCAN+U (U = 2.4 eV on Ni and 1.4 eV on Ti)", "starting_structure": "a measured one from the Crystallography Open Database"}, "ground_state": {"method": "r²SCAN+U", "program": "dft", "energy_above_hull_meV_per_atom": 0, "magnetic_order": "antiferromagnetic"}, "notes_on_the_results": {"notes": ["The conductivity would be 5% higher without four-phonon scattering, and unchanged in the relaxation-time approximation.", "Our own correction for the longest sound waves, which phono3py's mesh samples poorly, gives 15% of the conductivity.", "A separate calculation of its harmonic spectrum, by frozen waves, found no imaginary mode at its own wavevectors."]}, "run_times": {"this_property": ["Drawing of randomly displaced supercells: 1 s on 4 vCPUs (AMD EPYC).", "r²SCAN+U single point, 74 runs (spin-polarised): from 33 s (60 atoms, 6 k-points) to 5.5 min (100 atoms, 2×2×2 k-mesh) on 16 vCPUs, summing to 2.6 h.", "PBEsol+U single point (20 atoms, 49 k-points, spin-polarised): 14 s on 4 vCPUs (Intel Xeon).", "PBEsol+U single point (20 atoms, 242 k-points, spin-polarised): 32 s on 16 vCPUs (Intel Xeon).", "PBEsol+U relaxation (20 atoms, 49 k-points, spin-polarised, 7 steps): 14 s on 16 vCPUs (Intel Xeon).", "PBEsol+U single point with band energies, 3 runs (20 atoms, 242 k-points, spin-polarised): from 12 s (bands at 48 k-points) to 17 s (bands at 31 k-points) on 16 vCPUs, summing to 45 s.", "PBEsol+U DFPT permittivity and Born charges with their ground state (20 atoms, 49 k-points, 128-point k-mesh for the field's response in a reduced basis, spin-polarised): 3.0 min on 16 vCPUs (Intel Xeon).", "phono3py and FourPhonon, phonon Boltzmann transport with three-phonon scattering and randomly sampled four-phonon processes, after a fit of force constants to given forces (10 atoms, 1,089 three-phonon q-points): 3.7 min on 16 vCPUs (AMD EPYC).", "Together these used 44 vCPU-hours."]}}